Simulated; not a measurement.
{"formula": "EuCm(PO4)2", "space_group": "I-4m2", "property": "relaxed structure and formation energy", "method": {"name": "r²SCAN", "program": "dft", "known_error": "On compounds of Pa to Cm in our tests, with or without rVV10, it missed over 50 measured formation enthalpies by 0.07 to 0.08 eV per atom and 147 volumes by 2.2% on average."}, "notes": ["DFT took every step of the relaxation. No distortion of lower symmetry was looked for, except any that an order of spins or orbitals brings, so the crystal may be unstable against one.", "The values with spin–orbit coupling rest on a further run, with no atom moved and the spins started along c. All the others leave it out. With Pa to Cm we haven't tested the coupling's effect on the formation energy against measurement, and it can differ much between functionals and between programs.", "The hull is built from a list of measured and predicted phases of these elements, in the same method. Most of those were relaxed by a learned potential and then loosely by DFT, which in a few left the potential's cell as it was.", "In our tests the cohesive energies of Th to Cm missed by up to 1 eV per atom.", "The density takes Cm's mass number as 247.", "A label such as P1 counts that element's sites, in the structure's order.", "Our list of phases has no other structure of this formula, so none was compared.", "Nearly all the compounds of Cm from which the hull is built are copies of like elements' compounds, so a missing competing phase is likelier than usual.", "r²SCAN puts Eu's filled 4f levels too high, which narrows the gap of a compound of divalent Eu or closes it, and its volume can be 5% too small. It also binds trivalent Eu too weakly, by about 0.6 eV for each Eu atom beyond its usual error, in our test against measurement.", "Curium has no stable isotope, so this crystal is radioactive.", "Its two gaps alone don't show whether spin–orbit coupling has inverted the bands.", "Beside the open 4f shell of trivalent Ce, Eu or Yb, the gap in r²SCAN usually opens at the 4f levels, and was 4 to 8 times too narrow in our tests on five oxides.", "r²SCAN can choose the wrong magnetic order, or give one to a crystal that really has none."], "caution": "Some of these results are doubtful; see the notes after them.", "values": {"formation_energy_eV_per_atom": -3.058, "energy_above_hull_meV_per_atom": 7, "cohesive_energy_eV_per_atom": 6.01, "band_gap_eV": 0.1, "gap_is_direct": false, "least_direct_gap_eV": 0.36, "density_g_per_cm3": 6.37, "volume_Å3_per_atom": 12.8, "magnetic_order": "ferrimagnetic", "kind_of_order_is_decided_in_this_method": true, "net_moment_μB_per_formula_unit": 6.99, "formation_energy_with_spin_orbit_eV_per_atom": -3.058, "band_gap_with_spin_orbit_eV": 0.05, "dimensions_of_bonding": 3, "is_polar": false, "nearest_neighbours_Å": {"P–O": 1.54, "Cm–O": 2.39, "Eu–O": 2.39}, "neighbours": {"Eu": "8 O (4 at 2.39 and 4 at 2.45 Å) [distorted EuO₈ triangular dodecahedron]", "Cm": "8 O (4 at 2.39 and 4 at 2.46 Å) [distorted CmO₈ triangular dodecahedron]", "P1": "4 O at 1.54 Å", "P2": "4 O at 1.54 Å", "O1": "1 P at 1.54 Å, 1 Cm at 2.39 Å and 1 Eu at 2.45 Å", "O2": "1 P at 1.54 Å, 1 Eu at 2.39 Å and 1 Cm at 2.46 Å"}, "shortest_distances_of_other_pairs_Å": {"Eu–Cm": 3.85}, "lowest_mixture_of_other_formulas": [{"formula": "EuPO4", "space_group": "P2_1/c", "share_of_atoms": 0.5, "formation_energy_eV_per_atom": -2.972, "structure_is_from": "the Materials Project"}, {"formula": "CmPO4", "space_group": "P2_1/c", "share_of_atoms": 0.5, "formation_energy_eV_per_atom": -3.157, "structure_is_by_analogy": true}], "energy_above_that_mixture_meV_per_atom": 7}, "structure": {"cell": {"a": 7.058, "c": 6.169}, "sites": [["Eu", "2a", 0, 0, 0], ["Cm", "2c", 0, 0.5, 0.25], ["P", "2b", 0, 0, 0.5], ["P", "2d", 0, 0.5, 0.75], ["O", "8i", 0.1714, 0, 0.6551], ["O", "8i", 0.3275, 0, 0.0962]], "relaxed_in": "r²SCAN", "before_relaxation": {"source": "a guess, made by putting other elements into another crystal's structure, with its cell estimated from like compounds, by learned potentials and a fit to DFT's volumes", "space_group": "I-4m2", "cell": {"a": 7.027, "c": 6.114}, "sites": [["Eu", "2a", 0, 0, 0], ["Cm", "2c", 0, 0.5, 0.25], ["P", "2b", 0, 0, 0.5], ["P", "2d", 0, 0.5, 0.75], ["O", "8i", 0.1734, 0, 0.6551], ["O", "8i", 0.3278, 0, 0.0936]]}}, "notes_on_the_results": {"notes": ["Through its 8 O, Eu shares edges with 4 Cm and 2 P, and corners with 4 P. Through its 8 O, Cm shares edges with 4 Eu and 2 P, and corners with 4 P. Through its 4 O, P1 shares edges with 2 Eu, and corners with 4 Cm. Through its 4 O, P2 shares edges with 2 Cm, and corners with 4 Eu.", "The formation energy is relative to distorted bcc Eu (antiferromagnetic in r²SCAN), antiferromagnetic distorted double hcp Cm, black P (measured enthalpies usually start from red P or else from white P, which lies higher) and O₂ molecules.", "The relaxed crystal is itself among the listed phases, one built by analogy with a form of GdTbP₂O₈.", "Its Eu has a moment of about 6 μB, which marks it as trivalent, or nearly so. The real trivalent ion has no moment in its ground state, since its orbital moment, which is left out here, cancels its spin. r²SCAN also puts its one empty majority-spin 4f level at or just above the Fermi level, which closes any real gap or makes it far too narrow.", "A distortion to a lower symmetry shifts atoms by up to 0.02 Å, which is averaged out in the structure that is given. Before that averaging, Eu has 8 O at 2.38 to 2.48 Å.", "The band gap runs from the top of the valence bands in the majority spin to the bottom of the conduction bands in the other. Its gap is called direct or indirect in the zone of the magnetic cell, which is twice as large as the crystal's primitive cell and folds its bands."]}, "run_times": {"relaxation_and_ground_state": ["r²SCAN single point, 16 runs (spin-polarised): from 34 s (12 atoms, 72 k-points, light settings) to 4.3 min (24 atoms, 54 k-points, light settings) on 4 vCPUs, summing to 24 min.", "r²SCAN single point, 15 runs (spin-polarised): from 22 s (12 atoms, 576 k-points) to 15 min (24 atoms, 128 k-points) on 16 vCPUs, summing to 63 min.", "r²SCAN relaxation, 10 runs (spin-polarised): from 67 s (12 atoms, 256 k-points, 7 steps) to 22 min (24 atoms, 64 k-points, 8 steps) on 16 vCPUs, summing to 64 min.", "r²SCAN relaxation, with its SCF unconverged (24 atoms, 64 k-points, spin-polarised): 2.5 min on 16 vCPUs (AMD EPYC).", "r²SCAN single point with band energies, 3 runs (24 atoms, spin-polarised): from 4.2 min (48 k-points, bands at 17 k-points) to 19 min (128 k-points, bands at 133 k-points) on 16 vCPUs (Intel Xeon), summing to 41 min.", "r²SCAN+SOC single point with band energies, 2 runs (24 atoms, 48 k-points): 83 min (with a search for the band edges over many further k-points) and 90 min (bands at 17 k-points) on 16 vCPUs (Intel Xeon).", "Together these used 93 vCPU-hours."]}}